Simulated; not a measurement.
{"formula": "Ni2SiO4", "space_group": "Fd-3m", "property": "relaxed structure and ground state", "method": {"name": "rVV10", "program": "VASP 6.6.1", "in_general": "The crystal is relaxed with density functional theory in VASP, a plane-wave PAW code, using rVV10, a nonlocal van der Waals functional, with spin. DFT starts from a learned potential's guess (PET-MAD or PET-OMat) where that lies near the starting structure, and from the starting structure too where the guess goes far. A few collinear magnetic orders are tried wherever a moment survives, and the relaxation keeps the starting symmetry unless such an order lowers it. All this is at 0 K, for perfectly ordered crystals, without zero-point energy, spin–orbit coupling or a Hubbard U. VASP gives the energies, forces and stresses, and our own optimiser moves the atoms and the cell, with the stress corrected for the finite cutoff.", "caveats": ["This functional's exchange is a GGA's, which makes a magnetic insulator's gap far too narrow, or closes it. In our test rev-vdW-DF2 gave NiCl₂ 1.0 eV, where HSE06 gave 4.2."]}, "notes": ["This functional's exchange is a GGA's, which makes a magnetic insulator's gap far too narrow, or closes it. In our test rev-vdW-DF2 gave NiCl₂ 1.0 eV, where HSE06 gave 4.2."], "structure": {"origin_choice": 2, "cell": {"a": 8.157}, "sites": [["Ni", "16c", 0, 0, 0], ["Si", "8b", 0.375, 0.375, 0.375], ["O", "32e", 0.2563, 0.2563, 0.2563]], "relaxed_in": "rVV10", "starting_structure": "a measured one from the Crystallography Open Database", "before_relaxation": {"space_group": "Fd-3m", "origin_choice": 2, "cell": {"a": 8.045}, "sites": [["Ni", "16c", 0, 0, 0], ["Si", "8b", 0.375, 0.375, 0.375], ["O", "32e", 0.2561, 0.2561, 0.2561]]}}, "values": {"volume_Å3_per_atom": 9.69, "density_g_per_cm3": 5.13, "formation_energy_eV_per_atom": -1.687, "band_gap_eV": 1.32, "least_direct_gap_eV": 1.38, "magnetic_order": "antiferromagnetic", "net_spin_moment_μB_per_formula_unit": 0.0, "largest_atomic_spin_moment_μB": 1.56}, "measured": ["Measured at 293 K: a = 8.045 Å (Yamanaka, Physics and Chemistry of Minerals, 1986; COD 9005817). That crystal was made under high pressure. The relaxed volume is 4.2% larger. In the measured cell, the relaxed fractional coordinates put every atom within 0.01 Å of its measured place."], "notes_on_the_results": {"notes": ["Relaxed Ni₂SiO₄: space group Fd-3m, 14 atoms in the primitive cell, 9.69 Å³ per atom, 5.13 g/cm³", "Neighbours: Ni has 6 O at 2.09 Å [NiO₆ octahedron]. Si has 4 O at 1.68 Å [SiO₄ tetrahedron]. O has 1 Si at 1.68 Å and 3 Ni at 2.09 Å. The shortest Ni–Ni distance is 2.88 Å, Ni–Si 3.38 Å and Si–Si 3.53 Å.", "Formation energy: −1.687 eV per atom, from ferromagnetic fcc Ni (space group Fm-3m), Si (space group Fd-3m) and O₂ molecules.", "Magnetism: antiferromagnetic, with no net moment. Spins are opposed in 1/3 of the Ni–Ni pairs at 2.88 Å. The spins form (100) layers 2.0 Å apart, two up and two down. The moments within atomic spheres, whose radii are about 0.4 of each atom's shortest bond and so grow with it, are Ni ±1.56; O ±0.14 and ±0.05 μB.", "This is the lowest state found from six collinear starts. On the structure relaxed from parallel spins, rougher runs with fewer k-points give the states these energies in meV per Ni, by the share of Ni–Ni pairs that are opposed: this order (1/3 at 2.88 Å and 2/3 at 5.00 Å), −12.6; 2/3 at 2.88 Å and 1/3 at 5.00 Å, −7.5; parallel, 0; half at 2.88 Å and half at 5.00 Å, +9.1. With each relaxed and with the full k-points, this state lies 13.0 meV per Ni below parallel spins. The list leaves out further states, from +12.1 up.", "Band gap (rVV10): 1.32 eV, indirect. The least direct gap is 1.38 eV. That is in the zone of the magnetic cell, which is twice as large as the crystal's primitive cell and folds its bands."]}, "run_times": {"this_calculation": ["VASP, rVV10 single point, 8 runs (14 atoms): from 36 s (3×3×3 k-mesh, light settings) to 3.0 min (6×6×6 k-mesh, spin-polarised) on 16 vCPUs, summing to 13 min.", "VASP, rVV10 single point, 3 runs (28 atoms, spin-polarised): from 2.3 min (32 k-points, light settings) to 4.8 min (108 k-points) on 32 vCPUs (AMD EPYC), summing to 11 min.", "The learned potential PET-OMat, finite-difference Hessian to precondition DFT's relaxation, 2 runs: 9 s (28 atoms) and 10 s (14 atoms) on 4 vCPUs (AMD EPYC).", "VASP, rVV10 relaxation (14 atoms, 4×4×4 k-mesh, spin-polarised, 3 steps): 3.5 min on 16 vCPUs (Intel Xeon).", "VASP, rVV10 relaxation (28 atoms, 108 k-points, spin-polarised, 4 steps): 14 min on 32 vCPUs (AMD EPYC).", "VASP, rVV10 single point with band energies (28 atoms, 108 k-points, bands at 93 k-points, spin-polarised): 11 min on 32 vCPUs (AMD EPYC).", "Together these used 24 vCPU-hours."]}}